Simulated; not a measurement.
{"formula": "Mg3Pd2Ag3", "space_group": "P-62m", "property": "orbital make-up of the electronic states", "method": {"name": "r²SCAN, with Löwdin's projections of the states", "program": "our DFT code", "known_error": "In our tests on 61 crystals, our DFT code and VASP agreed within 0.05 eV on a centre and 1 point on a share nine times in ten, but another choice of orbitals often changes a share by 10 to 60% of itself, and typically moves a centre by 0.1 eV, or by 0.3 for an early metal's d and 0.7 for a metal's p."}, "notes": ["Our DFT code projects the states on free atoms' orbitals, made orthogonal by Löwdin's method, and our own script averages over energy, so counts and shares are approximate.", "A shell's centre is the mean energy of the middle 80% of its filled states, over all its element's atoms, and its marks are the means around their 10% and 90% points. Its count includes its share of the bonds, so a formally empty shell has one too.", "Energies are from the Fermi level, and states are counted down to −12 eV. A shell may have gaps between its marks, so its centre is a mean and needn't be a level. Weight in a distant band can pull a mark far out, and the centre too.", "Densities of states are of both spins, and are converged to about 5%, except beside narrow peaks and in dips. Those at the Fermi level are averaged over about 0.1 eV, so beside a steep edge they take in its tail."], "caution": "Some of these results are doubtful; see the notes after them.", "structure": {"cell": {"a": 7.287, "c": 2.984}, "sites": [["Mg", "3f", 0.406, 0, 0], ["Pd", "2d", "1/3", "2/3", 0.5], ["Ag", "3g", 0.7715, 0, 0.5]], "relaxed_in": "r²SCAN", "starting_structure": "a calculated one from the Alexandria database"}, "values": {"filled_shells": {"Pd 4d": {"electrons_per_atom": 9.7, "centre_eV": -3.12, "lower_mark_eV": -4.6, "upper_mark_eV": -2.2}, "Ag 4d": {"electrons_per_atom": 9.9, "centre_eV": -4.92, "lower_mark_eV": -5.7, "upper_mark_eV": -3.6}}, "states_at_the_fermi_level_per_eV_per_atom": 0.32, "mean_states_per_eV_per_atom_in_ranges_from_the_fermi_level": {"−1.5 to 0 eV": 0.28, "−0.3 to 0 eV": 0.31, "0 to 0.3 eV": 0.34, "0 to 1.5 eV": 0.28}, "shares_at_the_fermi_level_percent": {"Pd 4d": 9, "Ag 4d": 4, "the rest": 87}, "states_at_the_fermi_level_per_eV_per_atom_of_its_element": {"Pd 4d": 0.12, "Ag 4d": 0.034}}, "ground_state": {"method": "r²SCAN", "program": "our DFT code", "energy_above_hull_meV_per_atom": 69, "magnetic_order": "none"}, "notes_on_the_results": {"notes": ["Within 1.5 eV of the Fermi level the density of states, per eV and atom and averaged over about 0.1 eV, is highest (0.37) at +0.25 eV. Within 1.5 eV of the Fermi level it is lowest (0.19) at the upper end of that range.", "The rest of the states lies in shells that aren't named, such as most elements' outer s, or in no orbital, as between the atoms. At the Fermi level it is so large that the named shells are a poor description. Most metals' empty p shells aren't projected on, so their neighbours' counts and shares take in part of that weight."]}, "run_times": {"this_property": ["Our DFT code, r²SCAN single point with density of states (8 atoms, 432 k-points, 2,662-point k-mesh for the density of states): 76 s on 4 vCPUs (AMD EPYC)."]}}